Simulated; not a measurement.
{"formula": "NaCrHfS4", "space_group": "P2/m", "property": "altermagnetism and spin splitting", "method": {"name": "r²SCAN", "program": "dft", "known_error": "Its classing of a given order agreed with a second analysis for all 137 antiferromagnets in our tests, so it is as sure as the calculated order and structure."}, "notes": ["The values leave out spin–orbit coupling.", "The remaining notes are on the crystal's structure and ground state.", "r²SCAN can choose the wrong magnetic order, or give one to a crystal that really has none."], "caution": "The crystal's structure or ground state is in some doubt; see the notes after the results.", "structure": {"cell": {"a": 6.137, "b": 3.608, "c": 6.851, "beta": 91.13}, "sites": [["Na", "1a", 0, 0, 0], ["Cr", "1c", 0, 0, 0.5], ["Hf", "1h", 0.5, 0.5, 0.5], ["S", "2m", 0.3298, 0, 0.707], ["S", "2n", 0.1486, 0.5, 0.2997]], "relaxed_in": "r²SCAN", "starting_structure": "a calculated one, made by putting other elements into a structure from the Materials Project or the Crystallography Open Database and relaxing it with the learned potential PET-OMat"}, "values": {"is_altermagnet": false, "largest_spin_moment_within_a_sphere_μB": 2.77}, "ground_state": {"method": "r²SCAN", "program": "dft", "energy_above_hull_meV_per_atom": 0, "magnetic_order": "antiferromagnetic"}, "notes_on_the_results": {"notes": ["In the calculated order, spins are parallel out to 3.61 Å, and opposed in all of the Cr–Cr pairs at 6.14 Å and in all at 6.85 Å. The real crystal's pattern can be another.", "It isn't an altermagnet, since a translation takes one spin's atoms to the other's, which makes the two spins' bands the same at every k-point. None of the orders that were searched is one.", "The remaining notes are on the crystal's structure and ground state.", "Without a U, the gap in r²SCAN of a compound with moments on an open d shell can be several times too narrow."]}}